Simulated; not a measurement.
{"property": "energy of a planar fault", "host": "GaSb", "host_structure": "zinc-blende", "fault": "antiphase boundary on (1 1 0)", "condition": "−3% of normal strain", "series": ["The antiphase boundary on (1 1 0) in zinc-blende GaSb, by normal strain"], "definition": "The energy is the excess over the perfect crystal, for each unit of the fault's area. The two elements change places across the boundary, so that as built like atoms bond, as many of each. The strain lies along the normal, with the plane's lattice held, and the crystal free to shear. Every functional's energy is at r²SCAN's constant normal stress, and counts the work done against that, which is most of the strain's effect, so their agreement on it says little.", "method": "r²SCAN, with plane waves and PAW, in a periodic cell of 56 atoms with no vacuum, and two boundaries in its 59 Å. Its structure was searched for in the unstrained neutral crystal. The learned potential PET-MAD relaxed 4 shaken starts, and 4 in cells doubled in the plane. r²SCAN relaxed the ideal structure, the potential's lowest and a shake of the best, with the atoms and the cell's third vector free. No atom was added or removed. The best was then shaken and relaxed again with the normal strain, so a quite different form that this favours would be missed. The plane waves faded out smoothly about a cutoff of 360 eV, with Gaussian smearing of 0.01 eV, and energies are taken to zero width. It was relaxed on 6×5×1 k-points, and its energy is on 11×8×1. The DFT code's search for lower electronic states ran on each final structure, and included magnetic ones. HSE06, PBEsol and LDA repeated it as single points on r²SCAN's structures, at 300, 300 and 300 eV. The structures were scaled by 0.997 for PBEsol and 0.986 for LDA, which brings the pure host to that functional's own volume. HSE06 took the coarser mesh, and its energies add r²SCAN's change from that to the finer one. TASK gave band edges alone. There is no spin–orbit coupling, and no vibration or temperature. Neighbours are listed out to 3.24 Å, or to 1.22 times the nearest one's distance if that is more.", "known_errors": "Boundaries of this sort haven't been checked against measurements. Cells half as long again moved 14 faults' energies by 1.2 mJ/m² (0.5%) on average, and at most by 9 (2.5%). A search with about three times the starts changed none of 19 boundaries drawn at random. The effect of strain or of carriers hasn't been checked against measurements.", "fault_energy_mJ_per_m2": {"r2SCAN": 204, "HSE06": 221, "PBEsol": 178, "LDA": 183}, "agreement": "The methods agree on the sign. They span 43, or 22% of their mean size.", "band_edges": {"about": "These are one-electron levels of the repeated cell, with no exciton. Each shift is from the perfect crystal's edge, aligned by the atoms' potentials midway between faults, and a narrowing over the gap means that the bands overlap. r²SCAN looked for the edges at the crystal's valleys and along lines of the plane's zone, and the other functionals took its best k-points, which are in the cell's first two reciprocal vectors. A share is a level's within 4 Å of a fault's middle, where 29% of the atoms lie. A level that the fault binds weakly or repels depends on the faults' spacing. A shift away from the gap comes from the repetition, and a lone fault has none. Against 12 measured falls of an exciton's energy at stacking faults, HSE06's narrowing had a median error of 23% (0.03 eV). It was within 15% for six of seven faults in 4H-SiC and 78% too large for the (4,1) fault, and 31 to 52% too small in GaN, ZnO and GaAs. Other boundaries' levels weren't checked. Cells half as long again moved five narrowings by 0.02 eV (14%) on average, and more than doubled 3C-SiC's, which is polar.", "HSE06": {"perfect_gap_eV": 0.754, "narrowing_eV": 0.15, "last_filled_level": {"shift_eV": 0.131, "share_near_a_fault": 0.37, "k_in_the_plane": [0.0, 0.0]}, "first_empty_level": {"shift_eV": -0.019, "share_near_a_fault": 0.31, "k_in_the_plane": [0.0, 0.5]}}, "r2SCAN": {"perfect_gap_eV": 0.435, "narrowing_eV": 0.137, "last_filled_level": {"shift_eV": 0.121, "share_near_a_fault": 0.35, "k_in_the_plane": [0.0, 0.0]}, "first_empty_level": {"shift_eV": -0.016, "share_near_a_fault": 0.31, "k_in_the_plane": [0.0, 0.5]}}, "TASK": {"perfect_gap_eV": 0.87, "narrowing_eV": 0.169, "last_filled_level": {"shift_eV": 0.151, "share_near_a_fault": 0.37, "k_in_the_plane": [0.0, 0.0]}, "first_empty_level": {"shift_eV": -0.018, "share_near_a_fault": 0.31, "k_in_the_plane": [0.0, 0.5]}}, "agreement_on_the_narrowing": "The methods agree on the sign. They span 0.032, or 21% of their mean size."}, "at_the_fault_r2SCAN": {"energy_for_each_cell_of_the_plane_meV": 338.4, "area_of_that_cell_ang2": 26.59, "on_the_coarser_mesh_mJ_per_m2": 203, "expansion_along_the_normal_ang": 0.017, "nearest_inequivalent_atoms": [{"element": "Ga", "height_ang": -5.27, "neighbours_ang": "2 Sb at 2.617, 2 Sb at 2.639", "bader_charge_e": 0.38}, {"element": "Sb", "height_ang": -5.26, "neighbours_ang": "2 Ga at 2.622, 2 Ga at 2.639", "bader_charge_e": -0.38}, {"element": "Ga", "height_ang": -3.17, "neighbours_ang": "1 Sb at 2.623, 1 Sb at 2.630, 2 Sb at 2.636", "bader_charge_e": 0.38}, {"element": "Sb", "height_ang": -3.15, "neighbours_ang": "1 Ga at 2.616, 1 Ga at 2.631, 2 Ga at 2.636", "bader_charge_e": -0.38}, {"element": "Sb", "height_ang": -1.14, "neighbours_ang": "1 Ga at 2.630, 2 Ga at 2.655, 1 Sb at 2.802", "bader_charge_e": -0.26}, {"element": "Ga", "height_ang": -0.96, "neighbours_ang": "1 Ga at 2.404, 1 Sb at 2.631, 2 Sb at 2.655", "bader_charge_e": 0.28}]}, "perfect_crystal_r2SCAN": {"space_group": "F-43m (216)", "unstrained_cell_to_which_the_indices_refer": {"a_ang": 6.132, "b_ang": 6.132, "c_ang": 6.132, "alpha": 90.0, "beta": 90.0, "gamma": 90.0}, "bulk_modulus_at_fixed_shape_and_sites_GPa": 54, "unstrained_gap_eV": 0.42, "stress_xx_yy_zz_GPa_tension_positive": [-0.6, -1.2, -3.5], "atoms": [{"element": "Ga", "neighbours_ang": "2 Sb at 2.619, 2 Sb at 2.640", "bader_charge_e": 0.38}, {"element": "Sb", "neighbours_ang": "2 Ga at 2.619, 2 Ga at 2.640", "bader_charge_e": -0.38}]}, "structure_r2SCAN": {"space_group": "Pnnm (58)", "cell_ang": [[4.336, 0.0, 0.0], [0.0, 6.132, 0.0], [0.0, 0.0, 58.921]], "atoms_ang": ["Ga 2.168 3.112 1.039", "Sb 0.000 4.618 1.042", "Ga 0.000 0.046 3.145", "Sb 2.168 1.552 3.142", "Ga 2.168 3.113 5.245", "Sb 0.000 4.618 5.249", "Ga 0.000 0.048 7.351", "Sb 2.168 1.553 7.348", "Ga 2.168 3.113 9.450", "Sb 0.000 4.619 9.456", "Ga 0.000 0.073 11.544", "Sb 2.168 1.573 11.565", "Ga 2.168 3.021 13.761", "Sb 0.000 4.543 13.582", "Sb 0.000 0.049 15.856", "Ga 2.168 1.571 15.677", "Sb 2.168 3.019 17.873", "Ga 0.000 4.519 17.894", "Sb 0.000 -0.027 19.981", "Ga 2.168 1.479 19.987", "Sb 2.168 3.039 22.090", "Ga 0.000 4.544 22.086", "Sb 0.000 -0.026 24.189", "Ga 2.168 1.479 24.193", "Sb 2.168 3.040 26.296", "Ga 0.000 4.546 26.293", "Sb 0.000 -0.026 28.396", "Ga 2.168 1.480 28.399", "Sb 2.168 3.041 30.502", "Ga 0.000 4.546 30.499", "Sb 0.000 -0.026 32.602", "Ga 2.168 1.479 32.605", "Sb 2.168 3.040 34.709", "Ga 0.000 4.546 34.705", "Sb 0.000 -0.027 36.808", "Ga 2.168 1.478 36.812", "Sb 2.168 3.040 38.917", "Ga 0.000 4.545 38.911", "Sb 0.000 -0.047 41.025", "Ga 2.168 1.452 41.004", "Sb 2.168 3.115 43.042", "Ga 0.000 4.637 43.221", "Ga 0.000 -0.045 45.137", "Sb 2.168 1.477 45.316", "Ga 2.168 3.140 47.354", "Sb 0.000 4.639 47.333", "Ga 0.000 0.047 49.448", "Sb 2.168 1.552 49.442", "Ga 2.168 3.114 51.547", "Sb 0.000 4.619 51.550", "Ga 0.000 0.046 53.653", "Sb 2.168 1.552 53.649", "Ga 2.168 3.113 55.753", "Sb 0.000 4.618 55.756", "Ga 0.000 0.046 57.859", "Sb 2.168 1.551 57.856"]}, "run_times": ["r²SCAN relaxation of the perfect crystal, in the DFT code (2 atoms): 9 s on 8 vCPUs (AMD EPYC).", "a search of a boundary's structures on the learned potential PET-MAD (56 atoms): 41 s on 16 vCPUs (AMD EPYC).", "r²SCAN relaxation of a fault, with single points of it and of the perfect crystal, in the DFT code (56 atoms): 1,504 s on 16 vCPUs (Intel Xeon).", "r²SCAN relaxation of a fault under its strain or carriers, with single points of it and of the perfect crystal, in the DFT code (56 atoms): 1,364 s on 16 vCPUs (Intel Xeon).", "HSE06 single points on r²SCAN's structures, in the DFT code (56 atoms): 3,367 s on 16 vCPUs (Intel Xeon).", "PBEsol search for the perfect crystal's volume, in the DFT code (2 atoms): 5 s on 8 vCPUs (AMD EPYC).", "PBEsol single points on r²SCAN's structures, in the DFT code (56 atoms): 202 s on 16 vCPUs (AMD EPYC).", "LDA search for the perfect crystal's volume, in the DFT code (2 atoms): 4 s on 8 vCPUs (AMD EPYC).", "LDA single points on r²SCAN's structures, in the DFT code (56 atoms): 421 s on 16 vCPUs (Intel Xeon).", "TASK single points on r²SCAN's structures, in the DFT code (56 atoms): 715 s on 16 vCPUs (Intel Xeon)."]}